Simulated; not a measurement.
{"formula": "Pb2CuUS5", "space_group": "Cmc2_1", "property": "refractive index and optical absorption", "method": {"name": "r²SCAN by independent particles, moved to HSE06's gap, without excitons, local fields, phonons or spin–orbit coupling", "program": "dft", "known_error": "We have no test on magnets, and in our tests on 54 other crystals with direct gaps over 1.2 eV, it missed the refractive index measured below the gap by 3% on average."}, "notes": ["Spin–orbit coupling, which is left out, splits a partly filled f shell, and may change the gap and this spectrum markedly.", "The onsets share the error of HSE06's gap. We have no test on such magnets, and in our tests on four magnetic dioxides of actinides HSE06 missed the measured gap by 0.3 eV on average.", "The remaining notes are on the crystal's structure and ground state.", "A partly filled 5f shell has several states in r²SCAN, and a calculation can end in one that is up to 0.1 eV per atom above the lowest, with another gap and another ranking of the magnetic orders.", "The ground state's moments on uranium are the spins alone, without the orbital moments that spin–orbit coupling brings. The real moments on uranium, and their order, may be quite different, or they may vanish.", "r²SCAN puts the filled 5f levels of uranium too high and the empty ones too low, so the real gap may be much wider than r²SCAN's.", "With spin–orbit coupling a gap in r²SCAN is usually too narrow, so it needn't be nearer the real one than the gap without.", "r²SCAN can choose the wrong magnetic order, or give one to a crystal that really has none."], "caution": "Some of these results are doubtful; see the notes after them.", "values": {"refractive_index_at_long_wavelengths": 2.99, "electronic_permittivity": 8.92, "refractive_index_at_589_nm": 3.5, "refractive_index_at_589_nm_by_polarisation": {"along a": 3.57, "along b": 3.67, "along c": 3.25}, "birefringence_at_long_wavelengths": 0.247, "birefringence_at_589_nm": 0.431, "abbe_number": null, "onset_of_direct_absorption_at_1_per_μm_eV": 1.56, "onset_above_band_gap_eV": 0.26, "onset_of_direct_absorption_at_10_per_μm_eV": 2.39, "direct_absorption_at_589_nm_per_μm": 6.7, "efficiency_of_an_ideal_solar_cell_0.5_μm_thick_by_direct_absorption_percent": 26.2}, "structure": {"cell": {"a": 3.981, "b": 17.072, "c": 12.667}, "sites": [["Pb", "4a", 0, 0.0794, 0], ["Pb", "4a", 0, 0.1221, 0.3338], ["Cu", "4a", 0, 0.4325, 0.2356], ["U", "4a", 0, 0.2018, 0.6417], ["S", "4a", 0, 0.0502, 0.6413], ["S", "4a", 0, 0.2872, 0.0042], ["S", "4a", 0, 0.3022, 0.2803], ["S", "4a", 0, 0.3551, 0.6643], ["S", "4a", 0, 0.4961, 0.8879]], "relaxed_in": "r²SCAN", "starting_structure": "a calculated one from the Alexandria database"}, "ground_state": {"method": "r²SCAN", "program": "dft", "energy_above_hull_meV_per_atom": 0, "magnetic_order": "antiferromagnetic"}, "notes_on_the_results": {"notes": ["Every transition is moved up by 0.81 eV, which makes the least direct gap 1.32 eV, as in HSE06. The band gap in HSE06 is 1.30 eV, and without phonons nothing is absorbed between the two.", "The transition across r²SCAN's least direct gap is forbidden or nearly so: its Kane energy 2|p|²/m is under 0.01 eV. The first transition at that point whose mean Kane energy is 1 eV or more lies 2.12 eV higher.", "Some polarisation reaches 1 per μm at 1.44 eV, and at 1.67 eV all of them do, a spread of 0.23 eV. By axis, it is first reached at 1.57 eV along a, 1.44 eV along b and 1.67 eV along c.", "Up to 8 eV, the mean ε₂, smoothed by 0.1 eV, has a peak of 13 at 4.6 eV.", "Light of 589 nm lies above the direct gap, so the index there is the real part of a complex one, which we haven't tested and which can change fast with the wavelength. The mean index rises by 0.1841 from 656 to 486 nm, for an Abbe number of 13.6, which doesn't count, since the crystal absorbs at or near those wavelengths.", "Sunlight (AM1.5G) offers 35.8 mA/cm² above the band gap of 1.30 eV, of which a film 500 nm thick on a mirror, with no reflection at its front, absorbs 28.5. With only the radiative loss of a perfect absorber with that gap, a film's efficiency would be 26.2%. That is as uncertain as the absorption near the edge.", "The shift exceeds the gap that it corrects, so the strength of the absorption near the edge is uncertain. Where that absorption is strong, the index is uncertain too, even at long wavelengths. In a magnet one shift for all transitions is crude, and those within an ion's own shell, which colour many such crystals, are missing. With Pb and uranium, spin–orbit coupling could lower the edge by anything from almost nothing to about 1.2 eV, and no value from this spectrum is corrected for that. If p, d or f levels of Pb and uranium form a band edge, spin–orbit coupling mixes them, which can brighten a weak or forbidden transition, though not one that parity forbids, and can shrink the spread between polarisations. r²SCAN misplaces the f levels of uranium, so the transitions from or to them are unreliable.", "The remaining notes are on the crystal's structure and ground state.", "The ground state's band edges weren't searched for again with spin–orbit coupling, so its gap with that may be too wide."]}, "run_times": {"this_property": ["HSE06 single point with band energies, 2 runs (36 atoms, 8 k-points, bands at 4 k-points, spin-polarised): 14 to 44 min each on 32 vCPUs (AMD EPYC).", "PBEsol+U single point (36 atoms, 4 k-points, spin-polarised): 4.2 min on 16 vCPUs (Intel Xeon).", "PBEsol+U single point (36 atoms, 4 k-points, spin-polarised): 3.0 min on 4 vCPUs (Intel Xeon).", "PBEsol+U search for the lowest filling of the orbitals (36 atoms, 4 k-points, spin-polarised, light settings): 2.3 min on 4 vCPUs (AMD EPYC).", "r²SCAN single point with independent-particle optics, 2 runs (36 atoms, 72 k-points, spin-polarised): 14 min (1 k-point for the optics, 101 empty bands) and 2.6 h (206 empty bands, k·p interpolation between the k-points) on 16 vCPUs (Intel Xeon).", "Together these used 78 vCPU-hours."]}}